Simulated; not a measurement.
{"formula": "CuAuSe4", "space_group": "P2_1/m", "property": "point defect", "of": {"defect": "interstitial H"}, "method": {"name": "r²SCAN supercell at one k-point, searched from several starting structures in PBEsol, corrected for its size, and set against HSE06's band edges", "program": "VASP 6.6.1, with our DFT code for the band edges and the permittivity, and pydefect 0.10.1 for the correction", "known_error": "Hydrogen's levels were 0.07 eV from measured ones on average in eight semiconductors; formation energies were 0.5 eV off for Schottky and Frenkel pairs, nearly all in halides, and a like calculation of neutral oxygen vacancies was 0.8 eV off."}, "notes": ["Charges from +1 to −1 were calculated, in a supercell of 48 atoms whose images lie 11.0 Å apart. There, at one mean-value k-point, away from Γ, VASP relaxed twelve defect structures with PBEsol, and then, with r²SCAN, the best at each charge that the defect held. A relaxation stops, often at its first step in the second functional, once it is predicted to gain under 4 meV more in the first or 8 meV in the second, and that gain is counted. One that runs out of steps may have up to 50 meV left. The size correction (after Kumagai and Oba) uses a static permittivity of 12 to 22 by axis.", "H₂ is taken as no richer than at 1000 K and 1 bar, and all else is at 0 K.", "Only its likeliest places were calculated, so a lower one may have been missed. Only the nearest neighbours are listed, so longer bonds may be left out.", "The remaining notes are on the crystal's structure and ground state.", "r²SCAN puts Cu's and Ag's filled d levels too high, so such a compound's gap is typically 0.6 to 1.1 eV too narrow, and can close."], "values": {"host_band_gap_eV": 0.48, "stable_charges": [1, 0], "transition_levels": [{"charges": "+1/0", "above_valence_band_eV": 0.47, "below_conduction_band_eV": 0.02, "kind": "shallow donor"}], "formation_energy_with_fermi_level_at_valence_band_top_eV": {"+1": 0.83, "0": 1.29, "-1": 2.34}, "formation_energy_with_fermi_level_in_mid_gap_eV": 1.07, "growth_for_these_energies": {"favours_the_defect": "most", "chemical_potentials_from_elements_at_0_K_eV": {"H": -0.71}, "in_equilibrium_with": ["H₂ gas at 1000 K and 1 bar"]}}, "structure": {"cell": {"a": 4.488, "b": 7.453, "c": 8.124, "beta": 93.62}, "sites": [["Cu", "2e", 0.4605, 0.25, 0.3385], ["Au", "2a", 0, 0, 0], ["Se", "2e", 0.5676, 0.25, 0.632], ["Se", "2e", 0.6541, 0.25, 0.0675], ["Se", "4f", 0.1038, 0.4995, 0.3054]], "relaxed_in": "r²SCAN", "starting_structure": "a measured one from the Crystallography Open Database"}, "ground_state": {"method": "r²SCAN", "program": "our DFT code", "energy_above_hull_meV_per_atom": 0, "magnetic_order": "none"}, "notes_on_the_results": {"notes": ["Aligned by the mean electrostatic potential, HSE06's valence-band top lies 0.36 eV below r²SCAN's, and its conduction-band bottom 0.02 eV above r²SCAN's, whose gap is 0.10 eV with the supercell's settings. These values leave out spin–orbit coupling, which widens the ground state's gap by 0.02 eV. Unless it is said below, a deep level stays put while those edges move, so its depth changes by that edge's shift.", "The level (+1/0) is shallow: no deeper state of its electron was found by a search that began in PBEsol, and a hydrogen-like model with a calculated band mass of 0.36 free-electron masses binds it by roughly 0.017 eV. No negative state was found to be stable in the gap (though the crossing (+1/−1) lies only 0.28 eV inside the conduction band).", "At a charge of +1, it has 1 Se at 1.50 Å.", "At a charge of −1 it or the atoms near it can rearrange, but the best such structure that was found misses being stable by 0.57 eV where it comes nearest: it has 1 Se at 1.58 Å and 1 Cu at 1.82 Å."]}, "run_times": {"this_property": ["Our DFT code, r²SCAN single point (12 atoms, 45 k-points): 13 s on 4 vCPUs (Intel Xeon).", "Our DFT code, HSE06 single point with band energies (12 atoms, 54 k-points, bands at 8 k-points): 5.4 min on 16 vCPUs (Intel Xeon).", "Our DFT code, HSE06 single point (12 atoms, 54 k-points): 2.1 min on 16 vCPUs (Intel Xeon).", "Our DFT code, r²SCAN single point with band energies (12 atoms, 72 k-points, bands at 4 k-points): 19 s on 4 vCPUs (Intel Xeon).", "Our DFT code, r²SCAN DFPT Γ-point phonons, permittivity and Born charges with their ground state (12 atoms, 160 k-points, further k-points of its own for the field's response): 6.1 min on 16 vCPUs (AMD EPYC).", "pydefect, finite-size charge corrections, 12 runs: 2 to 4 s each on 4 vCPUs (AMD EPYC), summing to 29 s.", "Its runs, timed or not, include those on the perfect crystal, and any on an element, but not those behind its hull of competing phases."]}}